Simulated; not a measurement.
{"material": "amorphous Y₀.₆Al₀.₄O₁.₀₉N₀.₂₇ on GaN", "family": "amorphous insulators on GaN and silicon carbide", "design": {"channel": "GaN", "host": "Y", "guest": "Al", "share": 0.4, "nitrogen": 0.2}, "what": "one periodic stack of amorphous Y₀.₆Al₀.₄O₁.₀₉N₀.₂₇ and GaN(0001), with two interfaces", "formula": "Al20Ga120Y30H18N136O60", "method": "Quenched from the melt with the learned potential PET-MAD, and partly relaxed in r²SCAN with the channel's inner planes held. The barriers use this stack's line-up, HSE06 edges for the channel, and dielectric-dependent PBE0 edges for the vibrating glass. The channel is two mirrored halves, whose backs are capped with hydrogen and face each other across a gap.", "check_against_measurements": {"summary": "Barriers for holes were compared with 18 photoemission values from three groups, mostly of simple oxides on GaN. A change of insulator within one group's values was 0.63 eV off, against 1.03 eV for predicting no change, but among the metal oxides alone it was hardly better than predicting no change. Barriers for electrons failed the same check (1.6 eV off, no better than no change), and oxynitrides, the interface's own dipole and the other properties are unchecked.", "properties": {"barrier for holes": {"bar": "missed, with an error in a change of 0.63 eV, where 0.5 was allowed and predicting no change gives 1.03", "least_change_taken_as_resolved": "0.65 eV"}}, "failed": {"barrier for electrons": "an error in a change of 1.63 eV, against a bar of 0.50 and 1.60 for predicting no change"}}, "known_limit": "Against 12 measured cases on GaN and SiC, ten of this method's conduction edges were within about 0.8 eV, as often high as low. MgO's was about 3 eV too low, and that of an oxide of Al and Ti 1.5 eV too high. So a change in the barrier for electrons between insulators was no better than predicting none.", "caveats": ["By our own rule, a cell is partly crystallised if its cations' strongest Bragg peak is over half a perfect crystal's. Glassy ones have 0.15 to 0.4 of it, and some lie between.", "The hybrid's gaps of these glasses can miss those of real films by about 2 eV either way. Silica's is 9.9 eV against a measured 8.9 (Afanas'ev and Stesmans, 2000), and MgO's barriers on GaN are 2.3 eV for holes and 0.1 for electrons, against a measured 1.2 and 2.8 (Supardan and colleagues, 2019)."], "quench_ps": 13.8, "partly_crystallised": false, "strongest_bragg_peak_of_the_cations": 0.164, "barriers_ev": {"electrons": 1.409, "holes": 0.164}, "r2scan_gap_at_one_k_point_ev": 1.687, "largest_force_left_ev_angstrom": 0.084, "structure_from_learned_potential": {"lattice_angstrom": [[9.567, 5.524, 0.0], [-9.567, 5.524, 0.0], [0.0, 0.0, 47.192]], "sites_fractional": [["Ga", 0.999, 0.5011, 0.5941], ["Ga", 0.1844, 0.8328, 0.5928], ["Ga", 0.0084, 0.0039, 0.5969], ["Ga", 0.1792, 0.3343, 0.5982], ["Ga", 0.3324, 0.6858, 0.5915], ["Ga", 0.3425, 0.1678, 0.5935], ["Ga", 0.5056, 0.5166, 0.5957], ["Ga", 0.6701, 0.8416, 0.5911], ["Ga", 0.4859, 0.9835, 0.5941], ["Ga", 0.6667, 0.3384, 0.5992], ["Ga", 0.8373, 0.6713, 0.5935], ["Ga", 0.8364, 0.1716, 0.598], ["N", 0.1588, 0.6611, 0.578], ["N", 0.3357, 0.0044, 0.5781], ["N", 0.1733, 0.1675, 0.5818], ["N", 0.3346, 0.5108, 0.5826], ["N", 0.5059, 0.8362, 0.577], ["N", 0.5051, 0.3449, 0.583], ["N", 0.6726, 0.6739, 0.5801], ["N", 0.8439, 0.0093, 0.5821], ["N", 0.6607, 0.1641, 0.5853], ["N", 0.8298, 0.4983, 0.5817], ["N", 0.0117, 0.8379, 0.5828], ["N", 0.0063, 0.3345, 0.5831], ["Ga", 0.1651, 0.6656, 0.5378], ["Ga", 0.3336, 0.0007, 0.538], ["Ga", 0.1673, 0.1667, 0.5402], ["Ga", 0.3329, 0.5008, 0.5403], ["Ga", 0.5007, 0.8339, 0.5373], ["Ga", 0.5017, 0.3355, 0.5405], ["Ga", 0.6667, 0.6669, 0.5391], ["Ga", 0.8359, 0.0026, 0.5401], ["Ga", 0.6657, 0.1665, 0.5413], ["Ga", 0.8323, 0.499, 0.54], ["Ga", 0.0021, 0.8348, 0.5402], ["Ga", 0.0015, 0.3332, 0.5409], ["N", 0.0, 0.5, 0.5259], ["N", 0.1667, 0.8333, 0.5259], ["N", 0.0, 0.0, 0.5259], ["N", 0.1667, 0.3333, 0.5259], ["N", 0.3333, 0.6667, 0.5259], ["N", 0.3333, 0.1667, 0.5259], ["N", 0.5, 0.5, 0.5259], ["N", 0.6667, 0.8333, 0.5259], ["N", 0.5, 0.0, 0.5259], ["N", 0.6667, 0.3333, 0.5259], ["N", 0.8333, 0.6667, 0.5259], ["N", 0.8333, 0.1667, 0.5259], ["Ga", 0.0, 0.5, 0.4845], ["Ga", 0.1667, 0.8333, 0.4845], ["Ga", 0.0, 0.0, 0.4845], ["Ga", 0.1667, 0.3333, 0.4845], ["Ga", 0.3333, 0.6667, 0.4845], ["Ga", 0.3333, 0.1667, 0.4845], ["Ga", 0.5, 0.5, 0.4845], ["Ga", 0.6667, 0.8333, 0.4845], ["Ga", 0.5, 0.0, 0.4845], ["Ga", 0.6667, 0.3333, 0.4845], ["Ga", 0.8333, 0.6667, 0.4845], ["Ga", 0.8333, 0.1667, 0.4845], ["N", 0.1667, 0.6667, 0.4709], ["N", 0.3333, 1.0, 0.4709], ["N", 0.1667, 0.1667, 0.4709], ["N", 0.3333, 0.5, 0.4709], ["N", 0.5, 0.8333, 0.4709], ["N", 0.5, 0.3333, 0.4709], ["N", 0.6667, 0.6667, 0.4709], ["N", 0.8333, 1.0, 0.4709], ["N", 0.6667, 0.1667, 0.4709], ["N", 0.8333, 0.5, 0.4709], ["N", 0.0, 0.8333, 0.4709], ["N", 1.0, 0.3333, 0.4709], ["Ga", 0.1667, 0.6667, 0.4294], ["Ga", 0.3333, 1.0, 0.4294], ["Ga", 0.1667, 0.1667, 0.4294], ["Ga", 0.3333, 0.5, 0.4294], ["Ga", 0.5, 0.8333, 0.4294], ["Ga", 0.5, 0.3333, 0.4294], ["Ga", 0.6667, 0.6667, 0.4294], ["Ga", 0.8333, 1.0, 0.4294], ["Ga", 0.6667, 0.1667, 0.4294], ["Ga", 0.8333, 0.5, 0.4294], ["Ga", 0.0, 0.8333, 0.4294], ["Ga", 1.0, 0.3333, 0.4294], ["N", 0.0, 0.5, 0.4159], ["N", 0.1667, 0.8333, 0.4159], ["N", 0.0, 0.0, 0.4159], ["N", 0.1667, 0.3333, 0.4159], ["N", 0.3333, 0.6667, 0.4159], ["N", 0.3333, 0.1667, 0.4159], ["N", 0.5, 0.5, 0.4159], ["N", 0.6667, 0.8333, 0.4159], ["N", 0.5, 0.0, 0.4159], ["N", 0.6667, 0.3333, 0.4159], ["N", 0.8333, 0.6667, 0.4159], ["N", 0.8333, 0.1667, 0.4159], ["Ga", 0.0, 0.5, 0.3744], ["Ga", 0.1667, 0.8333, 0.3744], ["Ga", 0.0, 0.0, 0.3744], ["Ga", 0.1667, 0.3333, 0.3744], ["Ga", 0.3333, 0.6667, 0.3744], ["Ga", 0.3333, 0.1667, 0.3744], ["Ga", 0.5, 0.5, 0.3744], ["Ga", 0.6667, 0.8333, 0.3744], ["Ga", 0.5, 0.0, 0.3744], ["Ga", 0.6667, 0.3333, 0.3744], ["Ga", 0.8333, 0.6667, 0.3744], ["Ga", 0.8333, 0.1667, 0.3744], ["N", 0.1667, 0.6667, 0.3608], ["N", 0.3333, 1.0, 0.3608], ["N", 0.1667, 0.1667, 0.3608], ["N", 0.3333, 0.5, 0.3608], ["N", 0.5, 0.8333, 0.3608], ["N", 0.5, 0.3333, 0.3608], ["N", 0.6667, 0.6667, 0.3608], ["N", 0.8333, 1.0, 0.3608], ["N", 0.6667, 0.1667, 0.3608], ["N", 0.8333, 0.5, 0.3608], ["N", 0.0, 0.8333, 0.3608], ["N", 1.0, 0.3333, 0.3608], ["H", 0.3333, 1.0, 0.3392], ["H", 0.1667, 0.1667, 0.3392], ["H", 0.3333, 0.5, 0.3392], ["H", 0.5, 0.8333, 0.3392], ["H", 0.6667, 0.6667, 0.3392], ["H", 0.6667, 0.1667, 0.3392], ["H", 0.8333, 0.5, 0.3392], ["H", 0.0, 0.8333, 0.3392], ["H", 1.0, 0.3333, 0.3392], ["Ga", 0.9956, 0.4992, 0.003], ["Ga", 0.1665, 0.8357, 0.997], ["Ga", 0.9934, 0.993, 0.0026], ["Ga", 0.167, 0.3341, 0.0026], ["Ga", 0.325, 0.6616, 0.003], ["Ga", 0.3319, 0.1638, 0.0072], ["Ga", 0.4941, 0.4936, 0.9962], ["Ga", 0.6526, 0.8207, 0.9981], ["Ga", 0.503, 0.0053, 0.0008], ["Ga", 0.6668, 0.3297, 0.9976], ["Ga", 0.8308, 0.6635, 0.9976], ["Ga", 0.8325, 0.1611, 0.9998], ["N", 0.1616, 0.6692, 0.0141], ["N", 0.3303, 0.9968, 0.0144], ["N", 0.1646, 0.1653, 0.0145], ["N", 0.3344, 0.498, 0.0141], ["N", 0.4925, 0.8325, 0.0139], ["N", 0.5005, 0.3309, 0.0125], ["N", 0.6626, 0.6578, 0.012], ["N", 0.8234, 0.99, 0.0137], ["N", 0.6723, 0.1698, 0.0137], ["N", 0.8282, 0.4985, 0.0135], ["N", 0.9977, 0.8273, 0.0126], ["N", 0.9978, 0.3307, 0.0142], ["Ga", 0.1662, 0.6679, 0.0554], ["Ga", 0.3328, 0.9974, 0.0559], ["Ga", 0.1654, 0.1665, 0.0564], ["Ga", 0.3349, 0.5, 0.0554], ["Ga", 0.5002, 0.8338, 0.0551], ["Ga", 0.5027, 0.3357, 0.055], ["Ga", 0.6666, 0.6657, 0.0538], ["Ga", 0.8308, 0.9982, 0.0549], ["Ga", 0.6681, 0.168, 0.0549], ["Ga", 0.832, 0.5003, 0.0548], ["Ga", 0.9997, 0.831, 0.0545], ["Ga", 0.9989, 0.3325, 0.0556], ["N", 0.0, 0.5, 0.0686], ["N", 0.1667, 0.8333, 0.0686], ["N", 0.0, 0.0, 0.0686], ["N", 0.1667, 0.3333, 0.0686], ["N", 0.3333, 0.6667, 0.0686], ["N", 0.3333, 0.1667, 0.0686], ["N", 0.5, 0.5, 0.0686], ["N", 0.6667, 0.8333, 0.0686], ["N", 0.5, 0.0, 0.0686], ["N", 0.6667, 0.3333, 0.0686], ["N", 0.8333, 0.6667, 0.0686], ["N", 0.8333, 0.1667, 0.0686], ["Ga", 0.0, 0.5, 0.1101], ["Ga", 0.1667, 0.8333, 0.1101], ["Ga", 0.0, 0.0, 0.1101], ["Ga", 0.1667, 0.3333, 0.1101], ["Ga", 0.3333, 0.6667, 0.1101], ["Ga", 0.3333, 0.1667, 0.1101], ["Ga", 0.5, 0.5, 0.1101], ["Ga", 0.6667, 0.8333, 0.1101], ["Ga", 0.5, 0.0, 0.1101], ["Ga", 0.6667, 0.3333, 0.1101], ["Ga", 0.8333, 0.6667, 0.1101], ["Ga", 0.8333, 0.1667, 0.1101], ["N", 0.1667, 0.6667, 0.1236], ["N", 0.3333, 1.0, 0.1236], ["N", 0.1667, 0.1667, 0.1236], ["N", 0.3333, 0.5, 0.1236], ["N", 0.5, 0.8333, 0.1236], ["N", 0.5, 0.3333, 0.1236], ["N", 0.6667, 0.6667, 0.1236], ["N", 0.8333, 1.0, 0.1236], ["N", 0.6667, 0.1667, 0.1236], ["N", 0.8333, 0.5, 0.1236], ["N", 0.0, 0.8333, 0.1236], ["N", 1.0, 0.3333, 0.1236], ["Ga", 0.1667, 0.6667, 0.1651], ["Ga", 0.3333, 1.0, 0.1651], ["Ga", 0.1667, 0.1667, 0.1651], ["Ga", 0.3333, 0.5, 0.1651], ["Ga", 0.5, 0.8333, 0.1651], ["Ga", 0.5, 0.3333, 0.1651], ["Ga", 0.6667, 0.6667, 0.1651], ["Ga", 0.8333, 1.0, 0.1651], ["Ga", 0.6667, 0.1667, 0.1651], ["Ga", 0.8333, 0.5, 0.1651], ["Ga", 0.0, 0.8333, 0.1651], ["Ga", 1.0, 0.3333, 0.1651], ["N", 0.0, 0.5, 0.1787], ["N", 0.1667, 0.8333, 0.1787], ["N", 0.0, 0.0, 0.1787], ["N", 0.1667, 0.3333, 0.1787], ["N", 0.3333, 0.6667, 0.1787], ["N", 0.3333, 0.1667, 0.1787], ["N", 0.5, 0.5, 0.1787], ["N", 0.6667, 0.8333, 0.1787], ["N", 0.5, 0.0, 0.1787], ["N", 0.6667, 0.3333, 0.1787], ["N", 0.8333, 0.6667, 0.1787], ["N", 0.8333, 0.1667, 0.1787], ["Ga", 0.0, 0.5, 0.2201], ["Ga", 0.1667, 0.8333, 0.2201], ["Ga", 0.0, 0.0, 0.2201], ["Ga", 0.1667, 0.3333, 0.2201], ["Ga", 0.3333, 0.6667, 0.2201], ["Ga", 0.3333, 0.1667, 0.2201], ["Ga", 0.5, 0.5, 0.2201], ["Ga", 0.6667, 0.8333, 0.2201], ["Ga", 0.5, 0.0, 0.2201], ["Ga", 0.6667, 0.3333, 0.2201], ["Ga", 0.8333, 0.6667, 0.2201], ["Ga", 0.8333, 0.1667, 0.2201], ["N", 0.1667, 0.6667, 0.2337], ["N", 0.3333, 1.0, 0.2337], ["N", 0.1667, 0.1667, 0.2337], ["N", 0.3333, 0.5, 0.2337], ["N", 0.5, 0.8333, 0.2337], ["N", 0.5, 0.3333, 0.2337], ["N", 0.6667, 0.6667, 0.2337], ["N", 0.8333, 1.0, 0.2337], ["N", 0.6667, 0.1667, 0.2337], ["N", 0.8333, 0.5, 0.2337], ["N", 0.0, 0.8333, 0.2337], ["N", 1.0, 0.3333, 0.2337], ["H", 0.3333, 1.0, 0.2553], ["H", 0.1667, 0.1667, 0.2553], ["H", 0.3333, 0.5, 0.2553], ["H", 0.5, 0.8333, 0.2553], ["H", 0.6667, 0.6667, 0.2553], ["H", 0.6667, 0.1667, 0.2553], ["H", 0.8333, 0.5, 0.2553], ["H", 0.0, 0.8333, 0.2553], ["H", 1.0, 0.3333, 0.2553], ["N", 0.3401, 0.8315, 0.6212], ["O", 0.3968, 0.2528, 0.826], ["N", 0.7276, 0.1602, 0.9046], ["O", 0.271, 0.3337, 0.8773], ["N", 0.6036, 0.7611, 0.6879], ["Y", 0.8359, 0.5334, 0.863], ["Y", 0.583, 0.9142, 0.7139], ["Al", 0.4516, 0.7552, 0.8388], ["O", 0.5463, 0.6651, 0.7514], ["O", 0.6466, 0.8565, 0.6292], ["O", 0.1303, 0.2294, 0.823], ["O", 0.4668, 0.4543, 0.9581], ["Al", 0.9005, 0.3201, 0.9012], ["Y", 0.3261, 0.3068, 0.921], ["N", 0.8163, 0.8733, 0.7854], ["O", 0.1453, 0.3296, 0.9623], ["O", 0.1558, 0.81, 0.7686], ["Al", 0.1495, 0.9647, 0.7605], ["O", 0.1484, 0.5344, 0.7742], ["O", 0.0097, 0.1799, 0.763], ["O", 0.7641, 0.522, 0.739], ["O", 0.0809, 0.4216, 0.914], ["Y", 0.3239, 0.9618, 0.6562], ["O", 0.3705, 0.1285, 0.9268], ["Y", 0.9753, 0.2683, 0.7239], ["O", 0.6709, 0.3659, 0.8343], ["O", 0.8759, 0.3465, 0.7624], ["O", 0.116, 0.9598, 0.8856], ["Y", 0.4302, 0.3366, 0.6557], ["O", 0.9514, 0.2588, 0.8705], ["Y", 0.3157, 0.5711, 0.7459], ["Y", 0.2408, 0.9044, 0.8602], ["Al", 0.2287, 0.156, 0.81], ["N", 0.23, 0.124, 0.6819], ["Al", 0.7655, 0.9614, 0.8125], ["O", 0.0038, 0.5252, 0.6331], ["O", 0.2567, 0.9854, 0.729], ["Al", 0.159, 0.6429, 0.6912], ["Y", 0.1796, 0.4735, 0.8679], ["O", 0.5333, 0.0937, 0.8041], ["Y", 0.6745, 0.1517, 0.7652], ["O", 0.6075, 0.5796, 0.8035], ["Al", 0.3009, 0.8648, 0.7439], ["O", 0.854, 0.1452, 0.9605], ["Y", 0.0581, 0.124, 0.8673], ["O", 0.1358, 0.78, 0.6771], ["Al", 0.4264, 0.7195, 0.9447], ["O", 0.0027, 0.9399, 0.7408], ["O", 0.3804, 0.5737, 0.8429], ["Y", 0.9773, 0.5605, 0.7473], ["Al", 0.4675, 0.9136, 0.7954], ["O", 0.9059, 0.615, 0.7938], ["Y", 0.7924, 0.8346, 0.655], ["O", 0.1447, 0.9809, 0.8239], ["Y", 0.877, 0.569, 0.6614], ["Y", 0.6535, 0.6223, 0.7144], ["O", 0.4228, 0.6227, 0.9133], ["Y", 0.0704, 0.9138, 0.6987], ["O", 0.9933, 0.4974, 0.963], ["O", 0.6974, 0.3642, 0.9591], ["N", 0.5736, 0.8469, 0.87], ["O", 0.5678, 0.2752, 0.7567], ["Al", 0.1277, 0.4744, 0.9485], ["Y", 0.4821, 0.4555, 0.8526], ["O", 0.7034, 0.2302, 0.711], ["O", 0.0481, 0.4702, 0.8325], ["Y", 0.6856, 0.9773, 0.9319], ["Al", 0.6258, 0.7276, 0.7853], ["O", 0.8422, 0.6552, 0.9563], ["Al", 0.1102, 0.1547, 0.6591], ["O", 0.0027, 0.0008, 0.6382], ["O", 0.014, 0.0174, 0.9646], ["O", 0.0016, 0.19, 0.6831], ["N", 0.8466, 0.9537, 0.8465], ["Y", 0.0638, 0.3889, 0.6562], ["Al", 0.6483, 0.3494, 0.7236], ["N", 0.5312, 0.3866, 0.7015], ["O", 0.5063, 0.5419, 0.6351], ["Y", 0.6009, 0.2573, 0.9177], ["O", 0.2334, 0.3734, 0.7277], ["Al", 0.4222, 0.768, 0.8937], ["O", 0.2745, 0.7144, 0.8724], ["O", 0.7941, 0.1322, 0.8077], ["N", 0.5714, 0.8335, 0.8077], ["O", 0.6769, 0.3634, 0.641], ["O", 0.2536, 0.5884, 0.6713], ["Y", 0.1151, 0.6575, 0.8098], ["Al", 0.8967, 0.0007, 0.7571], ["Y", 0.6347, 0.6282, 0.9302], ["O", 0.8554, 0.7315, 0.6895], ["O", 0.5386, 0.4165, 0.8999], ["N", 0.9916, 0.4844, 0.7001], ["O", 0.5102, 0.9874, 0.6763], ["Al", 0.8548, 0.5043, 0.9445], ["O", 0.4877, 0.0902, 0.8614], ["Al", 0.733, 0.8209, 0.8732], ["O", 0.7817, 0.0356, 0.7355], ["Y", 0.7016, 0.0873, 0.8606], ["Y", 0.0091, 0.9026, 0.9257], ["N", 0.4278, 0.8657, 0.9249], ["Y", 0.0111, 0.3083, 0.7994], ["Y", 0.6866, 0.194, 0.6642], ["O", 0.3349, 0.8172, 0.8212], ["O", 0.2757, 0.6157, 0.9642], ["O", 0.2536, 0.7138, 0.7233], ["Y", 0.4565, 0.7021, 0.6518], ["O", 0.7283, 0.6585, 0.8605], ["N", 0.7884, 0.8465, 0.911], ["Y", 0.6895, 0.458, 0.7881], ["O", 0.2434, 0.1327, 0.7734], ["O", 0.3931, 0.1499, 0.6309], ["Al", 0.014, 0.162, 0.9494], ["O", 0.8323, 0.6884, 0.6321], ["Y", 0.9182, 0.8116, 0.8227], ["Al", 0.3631, 0.9736, 0.9422], ["O", 0.0756, 0.1425, 0.9169], ["N", 0.4736, 0.921, 0.7562], ["O", 0.0264, 0.7164, 0.8473], ["N", 0.8445, 0.4594, 0.9066], ["N", 0.2048, 0.3148, 0.6377], ["O", 0.8462, 0.2069, 0.6369], ["N", 0.5965, 0.7762, 0.9606], ["Al", 0.5171, 0.1943, 0.8313], ["O", 0.1932, 0.8771, 0.9585], ["Y", 0.3254, 0.2366, 0.7255], ["O", 0.515, 0.0599, 0.9641]]}, "structure_after_r2scan": {"lattice_angstrom": [[9.567, 5.524, 0.0], [-9.567, 5.524, 0.0], [0.0, 0.0, 47.192]], "sites_fractional": [["Ga", 0.9982, 0.501, 0.5941], ["Ga", 0.1835, 0.8327, 0.5928], ["Ga", 0.0074, 0.0039, 0.5967], ["Ga", 0.1778, 0.3335, 0.5983], ["Ga", 0.3314, 0.6856, 0.5918], ["Ga", 0.3415, 0.1673, 0.5935], ["Ga", 0.5042, 0.5161, 0.5959], ["Ga", 0.6692, 0.8407, 0.5913], ["Ga", 0.4842, 0.9832, 0.5941], ["Ga", 0.666, 0.3391, 0.5989], ["Ga", 0.8364, 0.6712, 0.5937], ["Ga", 0.835, 0.1712, 0.5978], ["N", 0.1582, 0.661, 0.578], ["N", 0.335, 0.0046, 0.5779], ["N", 0.1726, 0.1673, 0.5817], ["N", 0.3337, 0.5105, 0.5826], ["N", 0.5052, 0.836, 0.5771], ["N", 0.5039, 0.3446, 0.5829], ["N", 0.6716, 0.6733, 0.5801], ["N", 0.8426, 0.0086, 0.582], ["N", 0.66, 0.1644, 0.585], ["N", 0.8297, 0.499, 0.5816], ["N", 0.0106, 0.8378, 0.5827], ["N", 0.0049, 0.3342, 0.583], ["Ga", 0.1651, 0.6655, 0.5379], ["Ga", 0.3336, 0.0008, 0.538], ["Ga", 0.1672, 0.1667, 0.5403], ["Ga", 0.3328, 0.5009, 0.5406], ["Ga", 0.5006, 0.8338, 0.5375], ["Ga", 0.5016, 0.3355, 0.5406], ["Ga", 0.6666, 0.6668, 0.5393], ["Ga", 0.8357, 0.0026, 0.5402], ["Ga", 0.6655, 0.1664, 0.5414], ["Ga", 0.8323, 0.4992, 0.5401], ["Ga", 0.0021, 0.8348, 0.5403], ["Ga", 0.0014, 0.3333, 0.541], ["N", 0.0, 0.5, 0.5259], ["N", 0.1667, 0.8333, 0.5259], ["N", 0.0, 0.0, 0.5259], ["N", 0.1667, 0.3333, 0.5259], ["N", 0.3333, 0.6667, 0.5259], ["N", 0.3333, 0.1667, 0.5259], ["N", 0.5, 0.5, 0.5259], ["N", 0.6667, 0.8333, 0.5259], ["N", 0.5, 0.0, 0.5259], ["N", 0.6667, 0.3333, 0.5259], ["N", 0.8333, 0.6667, 0.5259], ["N", 0.8333, 0.1667, 0.5259], ["Ga", 0.0, 0.5, 0.4845], ["Ga", 0.1667, 0.8333, 0.4845], ["Ga", 0.0, 0.0, 0.4845], ["Ga", 0.1667, 0.3333, 0.4845], ["Ga", 0.3333, 0.6667, 0.4845], ["Ga", 0.3333, 0.1667, 0.4845], ["Ga", 0.5, 0.5, 0.4845], ["Ga", 0.6667, 0.8333, 0.4845], ["Ga", 0.5, 0.0, 0.4845], ["Ga", 0.6667, 0.3333, 0.4845], ["Ga", 0.8333, 0.6667, 0.4845], ["Ga", 0.8333, 0.1667, 0.4845], ["N", 0.1667, 0.6667, 0.4709], ["N", 0.3333, 1.0, 0.4709], ["N", 0.1667, 0.1667, 0.4709], ["N", 0.3333, 0.5, 0.4709], ["N", 0.5, 0.8333, 0.4709], ["N", 0.5, 0.3333, 0.4709], ["N", 0.6667, 0.6667, 0.4709], ["N", 0.8333, 1.0, 0.4709], ["N", 0.6667, 0.1667, 0.4709], ["N", 0.8333, 0.5, 0.4709], ["N", 0.0, 0.8333, 0.4709], ["N", 1.0, 0.3333, 0.4709], ["Ga", 0.1667, 0.6667, 0.4294], ["Ga", 0.3333, 1.0, 0.4294], ["Ga", 0.1667, 0.1667, 0.4294], ["Ga", 0.3333, 0.5, 0.4294], ["Ga", 0.5, 0.8333, 0.4294], ["Ga", 0.5, 0.3333, 0.4294], ["Ga", 0.6667, 0.6667, 0.4294], ["Ga", 0.8333, 1.0, 0.4294], ["Ga", 0.6667, 0.1667, 0.4294], ["Ga", 0.8333, 0.5, 0.4294], ["Ga", 0.0, 0.8333, 0.4294], ["Ga", 1.0, 0.3333, 0.4294], ["N", 0.0, 0.5, 0.4159], ["N", 0.1667, 0.8333, 0.4159], ["N", 0.0, 0.0, 0.4159], ["N", 0.1667, 0.3333, 0.4159], ["N", 0.3333, 0.6667, 0.4159], ["N", 0.3333, 0.1667, 0.4159], ["N", 0.5, 0.5, 0.4159], ["N", 0.6667, 0.8333, 0.4159], ["N", 0.5, 0.0, 0.4159], ["N", 0.6667, 0.3333, 0.4159], ["N", 0.8333, 0.6667, 0.4159], ["N", 0.8333, 0.1667, 0.4159], ["Ga", 0.0, 0.5, 0.3744], ["Ga", 0.1667, 0.8333, 0.3744], ["Ga", 0.0, 0.0, 0.3744], ["Ga", 0.1667, 0.3333, 0.3744], ["Ga", 0.3333, 0.6667, 0.3744], ["Ga", 0.3333, 0.1667, 0.3744], ["Ga", 0.5, 0.5, 0.3744], ["Ga", 0.6667, 0.8333, 0.3744], ["Ga", 0.5, 0.0, 0.3744], ["Ga", 0.6667, 0.3333, 0.3744], ["Ga", 0.8333, 0.6667, 0.3744], ["Ga", 0.8333, 0.1667, 0.3744], ["N", 0.1667, 0.6667, 0.3608], ["N", 0.3333, 1.0, 0.3608], ["N", 0.1667, 0.1667, 0.3608], ["N", 0.3333, 0.5, 0.3608], ["N", 0.5, 0.8333, 0.3608], ["N", 0.5, 0.3333, 0.3608], ["N", 0.6667, 0.6667, 0.3608], ["N", 0.8333, 1.0, 0.3608], ["N", 0.6667, 0.1667, 0.3608], ["N", 0.8333, 0.5, 0.3608], ["N", 0.0, 0.8333, 0.3608], ["N", 1.0, 0.3333, 0.3608], ["H", 0.3333, 1.0, 0.3392], ["H", 0.1667, 0.1667, 0.3392], ["H", 0.3333, 0.5, 0.3392], ["H", 0.5, 0.8333, 0.3392], ["H", 0.6667, 0.6667, 0.3392], ["H", 0.6667, 0.1667, 0.3392], ["H", 0.8333, 0.5, 0.3392], ["H", 0.0, 0.8333, 0.3392], ["H", 1.0, 0.3333, 0.3392], ["Ga", 0.9967, 0.4983, 0.0022], ["Ga", 0.1681, 0.8358, 0.9967], ["Ga", 0.9946, 0.9926, 0.0023], ["Ga", 0.1684, 0.3337, 0.0022], ["Ga", 0.3263, 0.6612, 0.0026], ["Ga", 0.3336, 0.1637, 0.0062], ["Ga", 0.4955, 0.493, 0.9959], ["Ga", 0.6539, 0.8202, 0.9976], ["Ga", 0.5037, 0.0044, 0.0007], ["Ga", 0.6678, 0.3286, 0.9968], ["Ga", 0.8323, 0.6619, 0.997], ["Ga", 0.8341, 0.1604, 0.9993], ["N", 0.1625, 0.6683, 0.0137], ["N", 0.3311, 0.9966, 0.0144], ["N", 0.1661, 0.1652, 0.0144], ["N", 0.3354, 0.4978, 0.0141], ["N", 0.4933, 0.8316, 0.0138], ["N", 0.5025, 0.3304, 0.0125], ["N", 0.6645, 0.6575, 0.0119], ["N", 0.825, 0.9899, 0.0136], ["N", 0.6738, 0.1694, 0.0134], ["N", 0.8297, 0.4973, 0.013], ["N", 0.9987, 0.8267, 0.0125], ["N", 0.9991, 0.3305, 0.014], ["Ga", 0.1661, 0.6679, 0.055], ["Ga", 0.3327, 0.9976, 0.0556], ["Ga", 0.1659, 0.1666, 0.0561], ["Ga", 0.335, 0.5, 0.0552], ["Ga", 0.5001, 0.8337, 0.0549], ["Ga", 0.5028, 0.3354, 0.0547], ["Ga", 0.6669, 0.6655, 0.0535], ["Ga", 0.8307, 0.9982, 0.0547], ["Ga", 0.6684, 0.1682, 0.0546], ["Ga", 0.832, 0.5001, 0.0544], ["Ga", 0.9995, 0.8307, 0.0542], ["Ga", 0.9989, 0.3325, 0.0552], ["N", 0.0, 0.5, 0.0686], ["N", 0.1667, 0.8333, 0.0686], ["N", 0.0, 0.0, 0.0686], ["N", 0.1667, 0.3333, 0.0686], ["N", 0.3333, 0.6667, 0.0686], ["N", 0.3333, 0.1667, 0.0686], ["N", 0.5, 0.5, 0.0686], ["N", 0.6667, 0.8333, 0.0686], ["N", 0.5, 0.0, 0.0686], ["N", 0.6667, 0.3333, 0.0686], ["N", 0.8333, 0.6667, 0.0686], ["N", 0.8333, 0.1667, 0.0686], ["Ga", 0.0, 0.5, 0.1101], ["Ga", 0.1667, 0.8333, 0.1101], ["Ga", 0.0, 0.0, 0.1101], ["Ga", 0.1667, 0.3333, 0.1101], ["Ga", 0.3333, 0.6667, 0.1101], ["Ga", 0.3333, 0.1667, 0.1101], ["Ga", 0.5, 0.5, 0.1101], ["Ga", 0.6667, 0.8333, 0.1101], ["Ga", 0.5, 0.0, 0.1101], ["Ga", 0.6667, 0.3333, 0.1101], ["Ga", 0.8333, 0.6667, 0.1101], ["Ga", 0.8333, 0.1667, 0.1101], ["N", 0.1667, 0.6667, 0.1236], ["N", 0.3333, 1.0, 0.1236], ["N", 0.1667, 0.1667, 0.1236], ["N", 0.3333, 0.5, 0.1236], ["N", 0.5, 0.8333, 0.1236], ["N", 0.5, 0.3333, 0.1236], ["N", 0.6667, 0.6667, 0.1236], ["N", 0.8333, 1.0, 0.1236], ["N", 0.6667, 0.1667, 0.1236], ["N", 0.8333, 0.5, 0.1236], ["N", 0.0, 0.8333, 0.1236], ["N", 1.0, 0.3333, 0.1236], ["Ga", 0.1667, 0.6667, 0.1651], ["Ga", 0.3333, 1.0, 0.1651], ["Ga", 0.1667, 0.1667, 0.1651], ["Ga", 0.3333, 0.5, 0.1651], ["Ga", 0.5, 0.8333, 0.1651], ["Ga", 0.5, 0.3333, 0.1651], ["Ga", 0.6667, 0.6667, 0.1651], ["Ga", 0.8333, 1.0, 0.1651], ["Ga", 0.6667, 0.1667, 0.1651], ["Ga", 0.8333, 0.5, 0.1651], ["Ga", 0.0, 0.8333, 0.1651], ["Ga", 1.0, 0.3333, 0.1651], ["N", 0.0, 0.5, 0.1787], ["N", 0.1667, 0.8333, 0.1787], ["N", 0.0, 0.0, 0.1787], ["N", 0.1667, 0.3333, 0.1787], ["N", 0.3333, 0.6667, 0.1787], ["N", 0.3333, 0.1667, 0.1787], ["N", 0.5, 0.5, 0.1787], ["N", 0.6667, 0.8333, 0.1787], ["N", 0.5, 0.0, 0.1787], ["N", 0.6667, 0.3333, 0.1787], ["N", 0.8333, 0.6667, 0.1787], ["N", 0.8333, 0.1667, 0.1787], ["Ga", 0.0, 0.5, 0.2201], ["Ga", 0.1667, 0.8333, 0.2201], ["Ga", 0.0, 0.0, 0.2201], ["Ga", 0.1667, 0.3333, 0.2201], ["Ga", 0.3333, 0.6667, 0.2201], ["Ga", 0.3333, 0.1667, 0.2201], ["Ga", 0.5, 0.5, 0.2201], ["Ga", 0.6667, 0.8333, 0.2201], ["Ga", 0.5, 0.0, 0.2201], ["Ga", 0.6667, 0.3333, 0.2201], ["Ga", 0.8333, 0.6667, 0.2201], ["Ga", 0.8333, 0.1667, 0.2201], ["N", 0.1667, 0.6667, 0.2337], ["N", 0.3333, 1.0, 0.2337], ["N", 0.1667, 0.1667, 0.2337], ["N", 0.3333, 0.5, 0.2337], ["N", 0.5, 0.8333, 0.2337], ["N", 0.5, 0.3333, 0.2337], ["N", 0.6667, 0.6667, 0.2337], ["N", 0.8333, 1.0, 0.2337], ["N", 0.6667, 0.1667, 0.2337], ["N", 0.8333, 0.5, 0.2337], ["N", 0.0, 0.8333, 0.2337], ["N", 1.0, 0.3333, 0.2337], ["H", 0.3333, 1.0, 0.2553], ["H", 0.1667, 0.1667, 0.2553], ["H", 0.3333, 0.5, 0.2553], ["H", 0.5, 0.8333, 0.2553], ["H", 0.6667, 0.6667, 0.2553], ["H", 0.6667, 0.1667, 0.2553], ["H", 0.8333, 0.5, 0.2553], ["H", 0.0, 0.8333, 0.2553], ["H", 1.0, 0.3333, 0.2553], ["N", 0.3375, 0.8314, 0.6208], ["O", 0.4065, 0.2565, 0.825], ["N", 0.7327, 0.1577, 0.9041], ["O", 0.277, 0.3318, 0.8767], ["N", 0.6008, 0.7615, 0.6892], ["Y", 0.8502, 0.5274, 0.8607], ["Y", 0.5903, 0.9279, 0.7131], ["Al", 0.4509, 0.7511, 0.8387], ["O", 0.5438, 0.6446, 0.7533], ["O", 0.6457, 0.8526, 0.6293], ["O", 0.1396, 0.2397, 0.8231], ["O", 0.4678, 0.4509, 0.9581], ["Al", 0.9059, 0.3172, 0.9006], ["Y", 0.3309, 0.3066, 0.92], ["N", 0.8161, 0.8669, 0.7856], ["O", 0.1469, 0.3286, 0.9622], ["O", 0.1597, 0.8138, 0.77], ["Al", 0.1537, 0.9672, 0.7611], ["O", 0.1485, 0.5284, 0.7746], ["O", 0.0121, 0.1771, 0.7641], ["O", 0.7643, 0.5169, 0.7381], ["O", 0.0867, 0.4205, 0.9133], ["Y", 0.32, 0.9588, 0.6562], ["O", 0.3747, 0.1278, 0.9263], ["Y", 0.9819, 0.2654, 0.7247], ["O", 0.6792, 0.3593, 0.8328], ["O", 0.8769, 0.3408, 0.7612], ["O", 0.119, 0.9548, 0.8859], ["Y", 0.4262, 0.335, 0.6559], ["O", 0.9579, 0.2559, 0.87], ["Y", 0.3189, 0.5738, 0.7461], ["Y", 0.2459, 0.904, 0.8601], ["Al", 0.2351, 0.1626, 0.8102], ["N", 0.2271, 0.1218, 0.682], ["Al", 0.7649, 0.9566, 0.8123], ["O", 0.0012, 0.5231, 0.6329], ["O", 0.258, 0.9833, 0.7291], ["Al", 0.1512, 0.6365, 0.6911], ["Y", 0.1822, 0.4679, 0.8666], ["O", 0.5295, 0.087, 0.8027], ["Y", 0.6751, 0.1483, 0.765], ["O", 0.6104, 0.5751, 0.8057], ["Al", 0.297, 0.8591, 0.7441], ["O", 0.8571, 0.143, 0.9602], ["Y", 0.0645, 0.1212, 0.8669], ["O", 0.1305, 0.7749, 0.6767], ["Al", 0.4286, 0.7194, 0.9443], ["O", 0.0069, 0.9424, 0.7413], ["O", 0.3806, 0.5688, 0.841], ["Y", 0.9762, 0.5553, 0.7473], ["Al", 0.4672, 0.9071, 0.7948], ["O", 0.9073, 0.6062, 0.7926], ["Y", 0.7924, 0.8357, 0.6556], ["O", 0.1477, 0.9904, 0.8254], ["Y", 0.8772, 0.5706, 0.6616], ["Y", 0.6528, 0.6206, 0.7152], ["O", 0.4273, 0.6222, 0.9134], ["Y", 0.0703, 0.9118, 0.6995], ["O", 0.9951, 0.4945, 0.9623], ["O", 0.7004, 0.3615, 0.9582], ["N", 0.5766, 0.8403, 0.8696], ["O", 0.5677, 0.272, 0.7566], ["Al", 0.1312, 0.4734, 0.9479], ["Y", 0.491, 0.4588, 0.8515], ["O", 0.6907, 0.2159, 0.7111], ["O", 0.0367, 0.4683, 0.8336], ["Y", 0.6904, 0.9743, 0.9311], ["Al", 0.6259, 0.7196, 0.7865], ["O", 0.844, 0.6514, 0.956], ["Al", 0.1072, 0.1523, 0.6592], ["O", 0.0004, 0.0002, 0.6376], ["O", 0.0165, 0.0166, 0.9645], ["O", 0.9971, 0.1843, 0.683], ["N", 0.8495, 0.9538, 0.8462], ["Y", 0.0581, 0.3848, 0.6565], ["Al", 0.6454, 0.3439, 0.7235], ["N", 0.53, 0.3832, 0.701], ["O", 0.5012, 0.5399, 0.635], ["Y", 0.6044, 0.2551, 0.9163], ["O", 0.2333, 0.3742, 0.7278], ["Al", 0.4252, 0.7646, 0.8934], ["O", 0.2807, 0.7105, 0.8712], ["O", 0.7932, 0.1272, 0.807], ["N", 0.5716, 0.8288, 0.8075], ["O", 0.6757, 0.3647, 0.64], ["O", 0.2504, 0.5884, 0.671], ["Y", 0.1175, 0.6553, 0.8093], ["Al", 0.8979, 0.9986, 0.758], ["Y", 0.6366, 0.6256, 0.9299], ["O", 0.8541, 0.732, 0.6897], ["O", 0.5433, 0.418, 0.8999], ["N", 0.9837, 0.4752, 0.6984], ["O", 0.5097, 0.9867, 0.6743], ["Al", 0.8573, 0.5012, 0.9434], ["O", 0.4917, 0.088, 0.8605], ["Al", 0.7382, 0.8178, 0.8728], ["O", 0.7859, 0.036, 0.7359], ["Y", 0.7055, 0.0821, 0.8603], ["Y", 0.0119, 0.9007, 0.9256], ["N", 0.4285, 0.8637, 0.9243], ["Y", 0.0094, 0.3059, 0.7999], ["Y", 0.6839, 0.1966, 0.664], ["O", 0.3361, 0.814, 0.8207], ["O", 0.2778, 0.6154, 0.9638], ["O", 0.2321, 0.702, 0.7244], ["Y", 0.4562, 0.7036, 0.653], ["O", 0.7412, 0.6585, 0.8598], ["N", 0.7914, 0.8435, 0.9108], ["Y", 0.6892, 0.4543, 0.7879], ["O", 0.2477, 0.1361, 0.7736], ["O", 0.3902, 0.1477, 0.6309], ["Al", 0.0177, 0.161, 0.949], ["O", 0.8318, 0.6897, 0.6322], ["Y", 0.9204, 0.8114, 0.8236], ["Al", 0.3651, 0.9722, 0.9418], ["O", 0.0797, 0.1411, 0.9166], ["N", 0.4706, 0.9076, 0.7552], ["O", 0.0351, 0.72, 0.8462], ["N", 0.8498, 0.4559, 0.9054], ["N", 0.2004, 0.3119, 0.6375], ["O", 0.8419, 0.2053, 0.6366], ["N", 0.5978, 0.7747, 0.9604], ["Al", 0.5218, 0.1912, 0.8303], ["O", 0.1952, 0.8767, 0.9584], ["Y", 0.3245, 0.2345, 0.7258], ["O", 0.5136, 0.0569, 0.9642]]}, "definitions": "The barrier for holes is the channel's valence edge less the insulator's, and that for electrons is the insulator's conduction edge less the channel's. By our own rule, the glass's valence edge passes over one filled level for every 20 anions, which in oxides usually puts it 0.2 to 0.7 eV under the highest, and with nitrogen can put it further. Its conduction edge passes over up to as many empty levels that are spread over fewer than ten atoms.", "run_times": ["r²SCAN and HSE06 on the channel's crystal (4 atoms): 11 s on 16 vCPUs (Intel Xeon).", "melt, quench and vibrations of the glass with PET-MAD, 6 runs (111 atoms): 3,149 to 3,688 s each on 4 vCPUs (AMD EPYC).", "r²SCAN relaxation of the glass in the DFT code, 6 runs (111 atoms): 101 to 685 s each on 16 vCPUs (AMD EPYC, Intel Xeon).", "levels of the glass in the DFT code, once with HSE06 and twice with dielectric-dependent PBE0, 6 runs (111 atoms): 219 to 407 s each on 16 vCPUs (AMD EPYC, Intel Xeon).", "melt and quench of the insulator on the channel with PET-MAD, 10 runs (294 atoms): 663 to 2,223 s each on 16 vCPUs (AMD EPYC, Intel Xeon).", "r²SCAN relaxation of the stack in the DFT code, 10 runs (384 atoms): 368 to 1,001 s each on 16 vCPUs (AMD EPYC, Intel Xeon)."]}